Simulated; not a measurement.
{"material": "amorphous P₂Si₂O₉ on 4H-SiC", "family": "amorphous insulators on GaN and silicon carbide", "design": {"channel": "4H-SiC", "host": "P", "guest": "Si", "share": 0.5, "nitrogen": 0}, "what": "one periodic stack of amorphous P₂Si₂O₉ and 4H-SiC(0001), with two interfaces", "formula": "C120H24O84P16Si136", "method": "Quenched from the melt with the learned potential PET-MAD, and partly relaxed in r²SCAN with the channel's inner planes held. The barriers use this stack's line-up, HSE06 edges for the channel, and dielectric-dependent PBE0 edges for the vibrating glass. The channel is two mirrored halves, whose backs are capped with hydrogen and face each other across a gap.", "check_against_measurements": {"summary": "Barriers for holes were compared with 18 photoemission values from three groups, mostly of simple oxides on GaN. A change of insulator within one group's values was 0.63 eV off, against 1.03 eV for predicting no change, but among the metal oxides alone it was hardly better than predicting no change. Barriers for electrons failed the same check (1.6 eV off, no better than no change), and oxynitrides, the interface's own dipole and the other properties are unchecked.", "properties": {"barrier for holes": {"bar": "missed, with an error in a change of 0.63 eV, where 0.5 was allowed and predicting no change gives 1.03", "least_change_taken_as_resolved": "0.65 eV"}}, "failed": {"barrier for electrons": "an error in a change of 1.63 eV, against a bar of 0.50 and 1.60 for predicting no change"}}, "known_limit": "Against 12 measured cases on GaN and SiC, ten of this method's conduction edges were within about 0.8 eV, as often high as low. MgO's was about 3 eV too low, and that of an oxide of Al and Ti 1.5 eV too high. So a change in the barrier for electrons between insulators was no better than predicting none.", "caveats": ["By our own rule, a cell is partly crystallised if its cations' strongest Bragg peak is over half a perfect crystal's. Glassy ones have 0.15 to 0.4 of it, and some lie between.", "The hybrid's gaps of these glasses can miss those of real films by about 2 eV either way. Silica's is 9.9 eV against a measured 8.9 (Afanas'ev and Stesmans, 2000), and MgO's barriers on GaN are 2.3 eV for holes and 0.1 for electrons, against a measured 1.2 and 2.8 (Supardan and colleagues, 2019)."], "against_photoemission": "This very pair wasn't compared. In the check's SiO₂ on 4H-SiC, the insulator's conduction edge over the channel's valence edge is 0.13 eV above one group's measured value, and the barrier for holes is 0.88 eV above one group's measured value. This design may miss by another amount.", "quench_ps": 13.8, "partly_crystallised": false, "strongest_bragg_peak_of_the_cations": 0.213, "barriers_ev": {"electrons": 3.725, "holes": 2.342}, "r2scan_gap_at_one_k_point_ev": 1.865, "largest_force_left_ev_angstrom": 0.033, "structure_from_learned_potential": {"lattice_angstrom": [[9.228, 5.328, 0.0], [-9.228, 5.328, 0.0], [0.0, 0.0, 44.974]], "sites_fractional": [["Si", 0.9979, 0.4993, 0.6095], ["Si", 0.1666, 0.8319, 0.6095], ["Si", 0.0085, 0.008, 0.6083], ["Si", 0.1696, 0.3342, 0.607], ["Si", 0.3336, 0.6691, 0.6072], ["Si", 0.3344, 0.1709, 0.6077], ["Si", 0.4996, 0.5016, 0.6111], ["Si", 0.6628, 0.833, 0.6078], ["Si", 0.5035, 0.006, 0.6101], ["Si", 0.6671, 0.3371, 0.6071], ["Si", 0.8295, 0.6789, 0.6113], ["Si", 0.8362, 0.1751, 0.6103], ["C", 0.1644, 0.6659, 0.5951], ["C", 0.3336, 0.0018, 0.5963], ["C", 0.1694, 0.17, 0.5929], ["C", 0.3349, 0.5019, 0.5952], ["C", 0.4996, 0.8379, 0.5948], ["C", 0.4992, 0.3365, 0.5949], ["C", 0.6632, 0.6667, 0.5948], ["C", 0.8359, 0.0042, 0.5975], ["C", 0.6695, 0.1695, 0.5948], ["C", 0.8352, 0.5096, 0.5965], ["C", 0.0014, 0.8373, 0.5963], ["C", 0.0024, 0.3359, 0.5951], ["Si", 0.1657, 0.6662, 0.5532], ["Si", 0.3334, 0.0002, 0.5536], ["Si", 0.1671, 0.167, 0.552], ["Si", 0.334, 0.5002, 0.5531], ["Si", 0.5, 0.8344, 0.553], ["Si", 0.4996, 0.3342, 0.5531], ["Si", 0.6658, 0.6657, 0.5533], ["Si", 0.8339, 0.0012, 0.5539], ["Si", 0.6672, 0.1666, 0.5532], ["Si", 0.834, 0.5027, 0.5538], ["Si", 1.0, 0.8336, 0.5537], ["Si", 0.0001, 0.3337, 0.5531], ["C", 0.1667, 0.5, 0.5395], ["C", 0.3333, 0.8333, 0.5395], ["C", 0.1667, 1.0, 0.5395], ["C", 0.3333, 0.3333, 0.5395], ["C", 0.5, 0.6667, 0.5395], ["C", 0.5, 0.1667, 0.5395], ["C", 0.6667, 0.5, 0.5395], ["C", 0.8333, 0.8333, 0.5395], ["C", 0.6667, 1.0, 0.5395], ["C", 0.8333, 0.3333, 0.5395], ["C", 0.0, 0.6667, 0.5395], ["C", 0.0, 0.1667, 0.5395], ["Si", 0.1667, 0.5, 0.4974], ["Si", 0.3333, 0.8333, 0.4974], ["Si", 0.1667, 1.0, 0.4974], ["Si", 0.3333, 0.3333, 0.4974], ["Si", 0.5, 0.6667, 0.4974], ["Si", 0.5, 0.1667, 0.4974], ["Si", 0.6667, 0.5, 0.4974], ["Si", 0.8333, 0.8333, 0.4974], ["Si", 0.6667, 1.0, 0.4974], ["Si", 0.8333, 0.3333, 0.4974], ["Si", 0.0, 0.6667, 0.4974], ["Si", 0.0, 0.1667, 0.4974], ["C", 0.1667, 0.6667, 0.4833], ["C", 0.3333, 0.0, 0.4833], ["C", 0.1667, 0.1667, 0.4833], ["C", 0.3333, 0.5, 0.4833], ["C", 0.5, 0.8333, 0.4833], ["C", 0.5, 0.3333, 0.4833], ["C", 0.6667, 0.6667, 0.4833], ["C", 0.8333, 0.0, 0.4833], ["C", 0.6667, 0.1667, 0.4833], ["C", 0.8333, 0.5, 0.4833], ["C", 0.0, 0.8333, 0.4833], ["C", 0.0, 0.3333, 0.4833], ["Si", 0.1667, 0.6667, 0.4414], ["Si", 0.3333, 0.0, 0.4414], ["Si", 0.1667, 0.1667, 0.4414], ["Si", 0.3333, 0.5, 0.4414], ["Si", 0.5, 0.8333, 0.4414], ["Si", 0.5, 0.3333, 0.4414], ["Si", 0.6667, 0.6667, 0.4414], ["Si", 0.8333, 0.0, 0.4414], ["Si", 0.6667, 0.1667, 0.4414], ["Si", 0.8333, 0.5, 0.4414], ["Si", 0.0, 0.8333, 0.4414], ["Si", 0.0, 0.3333, 0.4414], ["C", 1.0, 0.5, 0.4275], ["C", 0.1667, 0.8333, 0.4275], ["C", 0.0, 0.0, 0.4275], ["C", 0.1667, 0.3333, 0.4275], ["C", 0.3333, 0.6667, 0.4275], ["C", 0.3333, 0.1667, 0.4275], ["C", 0.5, 0.5, 0.4275], ["C", 0.6667, 0.8333, 0.4275], ["C", 0.5, 1.0, 0.4275], ["C", 0.6667, 0.3333, 0.4275], ["C", 0.8333, 0.6667, 0.4275], ["C", 0.8333, 0.1667, 0.4275], ["Si", 1.0, 0.5, 0.3854], ["Si", 0.1667, 0.8333, 0.3854], ["Si", 0.0, 0.0, 0.3854], ["Si", 0.1667, 0.3333, 0.3854], ["Si", 0.3333, 0.6667, 0.3854], ["Si", 0.3333, 0.1667, 0.3854], ["Si", 0.5, 0.5, 0.3854], ["Si", 0.6667, 0.8333, 0.3854], ["Si", 0.5, 1.0, 0.3854], ["Si", 0.6667, 0.3333, 0.3854], ["Si", 0.8333, 0.6667, 0.3854], ["Si", 0.8333, 0.1667, 0.3854], ["C", 0.1667, 0.6667, 0.3714], ["C", 0.3333, 0.0, 0.3714], ["C", 0.1667, 0.1667, 0.3714], ["C", 0.3333, 0.5, 0.3714], ["C", 0.5, 0.8333, 0.3714], ["C", 0.5, 0.3333, 0.3714], ["C", 0.6667, 0.6667, 0.3714], ["C", 0.8333, 0.0, 0.3714], ["C", 0.6667, 0.1667, 0.3714], ["C", 0.8333, 0.5, 0.3714], ["C", 0.0, 0.8333, 0.3714], ["C", 0.0, 0.3333, 0.3714], ["H", 0.1667, 0.6667, 0.3476], ["H", 0.3333, 0.0, 0.3476], ["H", 0.1667, 0.1667, 0.3476], ["H", 0.3333, 0.5, 0.3476], ["H", 0.5, 0.8333, 0.3476], ["H", 0.5, 0.3333, 0.3476], ["H", 0.6667, 0.6667, 0.3476], ["H", 0.8333, 0.0, 0.3476], ["H", 0.6667, 0.1667, 0.3476], ["H", 0.8333, 0.5, 0.3476], ["H", 0.0, 0.8333, 0.3476], ["H", 0.0, 0.3333, 0.3476], ["Si", 0.0007, 0.507, 0.9994], ["Si", 0.1654, 0.8352, 0.0013], ["Si", 0.9904, 0.9911, 0.9983], ["Si", 0.166, 0.3331, 0.0001], ["Si", 0.3318, 0.6676, 0.9987], ["Si", 0.3312, 0.1679, 0.9995], ["Si", 0.4972, 0.4994, 0.9989], ["Si", 0.6691, 0.8363, 0.9986], ["Si", 0.5059, 0.0084, 0.9998], ["Si", 0.6678, 0.3373, 0.0036], ["Si", 0.8398, 0.666, 1.0], ["Si", 0.8327, 0.1724, 0.0017], ["C", 0.1686, 0.6691, 0.0145], ["C", 0.3366, 0.004, 0.0126], ["C", 0.1613, 0.1622, 0.0129], ["C", 0.333, 0.5016, 0.0137], ["C", 0.5011, 0.8366, 0.0118], ["C", 0.4979, 0.3346, 0.0141], ["C", 0.6671, 0.6668, 0.0117], ["C", 0.8321, 0.0032, 0.0134], ["C", 0.6668, 0.1691, 0.0161], ["C", 0.8339, 0.4998, 0.0157], ["C", 0.9993, 0.8352, 0.0153], ["C", 0.0016, 0.3375, 0.0129], ["Si", 0.167, 0.6667, 0.056], ["Si", 0.3341, 0.001, 0.0557], ["Si", 0.1652, 0.165, 0.0555], ["Si", 0.3333, 0.5005, 0.0557], ["Si", 0.5001, 0.8339, 0.0553], ["Si", 0.4992, 0.3338, 0.0562], ["Si", 0.6666, 0.6665, 0.0551], ["Si", 0.8334, 0.0003, 0.0558], ["Si", 0.6665, 0.1665, 0.0571], ["Si", 0.834, 0.5005, 0.0567], ["Si", 0.9997, 0.8339, 0.0563], ["Si", 0.0006, 0.3345, 0.0558], ["C", 0.1667, 0.5, 0.0699], ["C", 0.3333, 0.8333, 0.0699], ["C", 0.1667, 1.0, 0.0699], ["C", 0.3333, 0.3333, 0.0699], ["C", 0.5, 0.6667, 0.0699], ["C", 0.5, 0.1667, 0.0699], ["C", 0.6667, 0.5, 0.0699], ["C", 0.8333, 0.8333, 0.0699], ["C", 0.6667, 1.0, 0.0699], ["C", 0.8333, 0.3333, 0.0699], ["C", 0.0, 0.6667, 0.0699], ["C", 0.0, 0.1667, 0.0699], ["Si", 0.1667, 0.5, 0.112], ["Si", 0.3333, 0.8333, 0.112], ["Si", 0.1667, 1.0, 0.112], ["Si", 0.3333, 0.3333, 0.112], ["Si", 0.5, 0.6667, 0.112], ["Si", 0.5, 0.1667, 0.112], ["Si", 0.6667, 0.5, 0.112], ["Si", 0.8333, 0.8333, 0.112], ["Si", 0.6667, 1.0, 0.112], ["Si", 0.8333, 0.3333, 0.112], ["Si", 0.0, 0.6667, 0.112], ["Si", 0.0, 0.1667, 0.112], ["C", 0.1667, 0.6667, 0.126], ["C", 0.3333, 0.0, 0.126], ["C", 0.1667, 0.1667, 0.126], ["C", 0.3333, 0.5, 0.126], ["C", 0.5, 0.8333, 0.126], ["C", 0.5, 0.3333, 0.126], ["C", 0.6667, 0.6667, 0.126], ["C", 0.8333, 0.0, 0.126], ["C", 0.6667, 0.1667, 0.126], ["C", 0.8333, 0.5, 0.126], ["C", 0.0, 0.8333, 0.126], ["C", 0.0, 0.3333, 0.126], ["Si", 0.1667, 0.6667, 0.168], ["Si", 0.3333, 0.0, 0.168], ["Si", 0.1667, 0.1667, 0.168], ["Si", 0.3333, 0.5, 0.168], ["Si", 0.5, 0.8333, 0.168], ["Si", 0.5, 0.3333, 0.168], ["Si", 0.6667, 0.6667, 0.168], ["Si", 0.8333, 0.0, 0.168], ["Si", 0.6667, 0.1667, 0.168], ["Si", 0.8333, 0.5, 0.168], ["Si", 0.0, 0.8333, 0.168], ["Si", 0.0, 0.3333, 0.168], ["C", 1.0, 0.5, 0.1818], ["C", 0.1667, 0.8333, 0.1818], ["C", 0.0, 0.0, 0.1818], ["C", 0.1667, 0.3333, 0.1818], ["C", 0.3333, 0.6667, 0.1818], ["C", 0.3333, 0.1667, 0.1818], ["C", 0.5, 0.5, 0.1818], ["C", 0.6667, 0.8333, 0.1818], ["C", 0.5, 1.0, 0.1818], ["C", 0.6667, 0.3333, 0.1818], ["C", 0.8333, 0.6667, 0.1818], ["C", 0.8333, 0.1667, 0.1818], ["Si", 1.0, 0.5, 0.2239], ["Si", 0.1667, 0.8333, 0.2239], ["Si", 0.0, 0.0, 0.2239], ["Si", 0.1667, 0.3333, 0.2239], ["Si", 0.3333, 0.6667, 0.2239], ["Si", 0.3333, 0.1667, 0.2239], ["Si", 0.5, 0.5, 0.2239], ["Si", 0.6667, 0.8333, 0.2239], ["Si", 0.5, 1.0, 0.2239], ["Si", 0.6667, 0.3333, 0.2239], ["Si", 0.8333, 0.6667, 0.2239], ["Si", 0.8333, 0.1667, 0.2239], ["C", 0.1667, 0.6667, 0.238], ["C", 0.3333, 0.0, 0.238], ["C", 0.1667, 0.1667, 0.238], ["C", 0.3333, 0.5, 0.238], ["C", 0.5, 0.8333, 0.238], ["C", 0.5, 0.3333, 0.238], ["C", 0.6667, 0.6667, 0.238], ["C", 0.8333, 0.0, 0.238], ["C", 0.6667, 0.1667, 0.238], ["C", 0.8333, 0.5, 0.238], ["C", 0.0, 0.8333, 0.238], ["C", 0.0, 0.3333, 0.238], ["H", 0.1667, 0.6667, 0.2618], ["H", 0.3333, 0.0, 0.2618], ["H", 0.1667, 0.1667, 0.2618], ["H", 0.3333, 0.5, 0.2618], ["H", 0.5, 0.8333, 0.2618], ["H", 0.5, 0.3333, 0.2618], ["H", 0.6667, 0.6667, 0.2618], ["H", 0.8333, 0.0, 0.2618], ["H", 0.6667, 0.1667, 0.2618], ["H", 0.8333, 0.5, 0.2618], ["H", 0.0, 0.8333, 0.2618], ["H", 0.0, 0.3333, 0.2618], ["O", 0.3284, 0.6655, 0.6429], ["O", 0.5106, 0.1829, 0.686], ["O", 0.3397, 0.7536, 0.8601], ["P", 0.8453, 0.1304, 0.8207], ["O", 0.7903, 0.9877, 0.8029], ["O", 0.871, 0.6608, 0.9657], ["O", 0.8069, 0.3466, 0.6871], ["O", 0.683, 0.8483, 0.9623], ["P", 0.6806, 0.1962, 0.9523], ["O", 0.1931, 0.3682, 0.8038], ["Si", 0.3219, 0.3263, 0.9502], ["O", 0.9848, 0.7533, 0.9192], ["P", 0.7784, 0.3616, 0.894], ["O", 0.8135, 0.1915, 0.9649], ["P", 0.1805, 0.1782, 0.6581], ["O", 0.0056, 0.5297, 0.9639], ["P", 0.6356, 0.8959, 0.7865], ["O", 0.837, 0.0294, 0.9213], ["O", 0.6928, 0.2259, 0.9194], ["Si", 0.306, 0.0176, 0.7569], ["O", 0.4918, 0.4953, 0.647], ["O", 0.2437, 0.1813, 0.8328], ["O", 0.5416, 0.0117, 0.8764], ["O", 0.3759, 0.5702, 0.6883], ["O", 0.1643, 0.813, 0.6453], ["O", 0.4419, 0.8035, 0.9123], ["Si", 0.6011, 0.061, 0.7403], ["O", 0.1495, 0.8769, 0.7502], ["O", 0.525, 0.6085, 0.8306], ["O", 0.265, 0.5665, 0.7654], ["O", 0.2019, 0.3592, 0.8655], ["O", 0.3006, 0.3157, 0.9136], ["Si", 0.5212, 0.5202, 0.6842], ["P", 0.982, 0.795, 0.8399], ["P", 0.0116, 0.8958, 0.7575], ["O", 0.9169, 0.3746, 0.8862], ["O", 0.8476, 0.4654, 0.7801], ["O", 0.1472, 0.8997, 0.836], ["P", 0.2971, 0.4311, 0.8929], ["O", 0.157, 0.6843, 0.9239], ["O", 0.8494, 0.2052, 0.6465], ["O", 0.6831, 0.2199, 0.756], ["O", 0.3309, 0.064, 0.7911], ["O", 0.4685, 0.4703, 0.9623], ["Si", 0.4854, 0.0136, 0.6823], ["Si", 0.2833, 0.2632, 0.7224], ["O", 0.8745, 0.2491, 0.7973], ["P", 0.9278, 0.3422, 0.6689], ["O", 0.9572, 0.6695, 0.8148], ["Si", 0.59, 0.1461, 0.8487], ["O", 0.1809, 0.1819, 0.6917], ["O", 0.4512, 0.5305, 0.8834], ["P", 0.3489, 0.6856, 0.6771], ["P", 0.2721, 0.438, 0.7732], ["O", 0.6454, 0.6935, 0.6897], ["O", 0.6631, 0.3354, 0.6419], ["P", 0.4688, 0.8463, 0.8778], ["O", 0.2004, 0.6712, 0.6869], ["P", 0.1631, 0.7995, 0.6807], ["O", 0.0246, 0.7633, 0.6933], ["O", 0.3297, 0.1872, 0.9628], ["O", 0.1764, 0.3095, 0.6439], ["O", 0.4328, 0.468, 0.7793], ["Si", 0.5844, 0.6603, 0.8641], ["Si", 0.8444, 0.6781, 0.8982], ["O", 0.5986, 0.8151, 0.8708], ["O", 0.1815, 0.3291, 0.9637], ["O", 0.3181, 0.1813, 0.645], ["O", 0.4648, 0.8365, 0.6847], ["O", 0.7772, 0.4944, 0.9073], ["O", 0.0417, 0.9722, 0.7863], ["O", 0.4213, 0.3997, 0.7095], ["O", 0.894, 0.7098, 0.7626], ["O", 0.3387, 0.6662, 0.9625], ["P", 0.7526, 0.8018, 0.667], ["O", 0.8809, 0.8476, 0.8348], ["O", 0.2462, 0.5146, 0.9115], ["O", 0.9512, 0.9324, 0.7321], ["O", 0.6446, 0.8124, 0.6435], ["O", 0.6247, 0.0589, 0.7055], ["O", 0.9634, 0.7112, 0.8684], ["O", 0.3199, 0.151, 0.7373], ["O", 0.0548, 0.0391, 0.6445], ["O", 0.0395, 0.3443, 0.6875], ["O", 0.6305, 0.7499, 0.7799], ["O", 0.7722, 0.7675, 0.9204], ["O", 0.5428, 0.0521, 0.9622], ["O", 0.1566, 0.8316, 0.9659], ["Si", 0.2814, 0.0547, 0.8249], ["Si", 0.1627, 0.2699, 0.8334], ["O", 0.8537, 0.9442, 0.6781], ["O", 0.6699, 0.3232, 0.9665], ["O", 0.6558, 0.2931, 0.8704], ["O", 0.4191, 0.0923, 0.8445], ["O", 0.7385, 0.1184, 0.8437], ["Si", 0.7483, 0.2908, 0.7879], ["P", 0.816, 0.9054, 0.939], ["P", 0.8523, 0.6072, 0.7885], ["O", 0.7127, 0.6375, 0.8735], ["O", 0.3036, 0.9411, 0.6891], ["O", 0.9871, 0.4764, 0.6458], ["O", 0.9876, 0.1657, 0.8353], ["O", 0.5105, 0.0155, 0.6456], ["O", 0.5197, 0.8949, 0.8038], ["Si", 0.2959, 0.6746, 0.9281], ["O", 0.6387, 0.2431, 0.8148], ["O", 0.211, 0.3138, 0.7492], ["O", 0.6484, 0.4725, 0.6873], ["O", 0.8181, 0.7196, 0.6466], ["Si", 0.5672, 0.5975, 0.7974], ["Si", 0.0325, 0.6887, 0.9466], ["Si", 0.651, 0.3323, 0.6776], ["O", 0.953, 0.9578, 0.9621], ["O", 0.4302, 0.9835, 0.7467], ["O", 0.6668, 0.966, 0.7554], ["O", 0.6943, 0.5556, 0.7978]]}, "structure_after_r2scan": {"lattice_angstrom": [[9.228, 5.328, 0.0], [-9.228, 5.328, 0.0], [0.0, 0.0, 44.974]], "sites_fractional": [["Si", 0.9974, 0.4971, 0.6098], ["Si", 0.1659, 0.83, 0.6099], ["Si", 0.0067, 0.0058, 0.6082], ["Si", 0.1689, 0.3323, 0.6073], ["Si", 0.3331, 0.6671, 0.6075], ["Si", 0.3334, 0.1684, 0.6079], ["Si", 0.4988, 0.4996, 0.611], ["Si", 0.6632, 0.8318, 0.6084], ["Si", 0.5025, 0.0037, 0.6104], ["Si", 0.6657, 0.335, 0.6075], ["Si", 0.8287, 0.6759, 0.6114], ["Si", 0.8351, 0.173, 0.6102], ["C", 0.1642, 0.6644, 0.5954], ["C", 0.3328, 0.9998, 0.5965], ["C", 0.1687, 0.1683, 0.593], ["C", 0.3341, 0.5003, 0.5954], ["C", 0.4995, 0.836, 0.5952], ["C", 0.4985, 0.3345, 0.5951], ["C", 0.663, 0.6656, 0.595], ["C", 0.8348, 0.0028, 0.5972], ["C", 0.6683, 0.1681, 0.595], ["C", 0.8344, 0.5069, 0.5968], ["C", 0.0008, 0.8352, 0.5965], ["C", 0.0019, 0.3341, 0.5952], ["Si", 0.1655, 0.6658, 0.5534], ["Si", 0.3333, 0.9999, 0.5538], ["Si", 0.1671, 0.1668, 0.5522], ["Si", 0.3339, 0.4998, 0.5533], ["Si", 0.5, 0.8341, 0.5533], ["Si", 0.4994, 0.3338, 0.5533], ["Si", 0.6656, 0.6654, 0.5535], ["Si", 0.8337, 0.0008, 0.5539], ["Si", 0.6669, 0.1663, 0.5534], ["Si", 0.8339, 0.5024, 0.554], ["Si", 0.9999, 0.8332, 0.5538], ["Si", 0.0002, 0.3334, 0.5532], ["C", 0.1667, 0.5, 0.5395], ["C", 0.3333, 0.8333, 0.5395], ["C", 0.1667, 1.0, 0.5395], ["C", 0.3333, 0.3333, 0.5395], ["C", 0.5, 0.6667, 0.5395], ["C", 0.5, 0.1667, 0.5395], ["C", 0.6667, 0.5, 0.5395], ["C", 0.8333, 0.8333, 0.5395], ["C", 0.6667, 1.0, 0.5395], ["C", 0.8333, 0.3333, 0.5395], ["C", 0.0, 0.6667, 0.5395], ["C", 0.0, 0.1667, 0.5395], ["Si", 0.1667, 0.5, 0.4974], ["Si", 0.3333, 0.8333, 0.4974], ["Si", 0.1667, 1.0, 0.4974], ["Si", 0.3333, 0.3333, 0.4974], ["Si", 0.5, 0.6667, 0.4974], ["Si", 0.5, 0.1667, 0.4974], ["Si", 0.6667, 0.5, 0.4974], ["Si", 0.8333, 0.8333, 0.4974], ["Si", 0.6667, 1.0, 0.4974], ["Si", 0.8333, 0.3333, 0.4974], ["Si", 0.0, 0.6667, 0.4974], ["Si", 0.0, 0.1667, 0.4974], ["C", 0.1667, 0.6667, 0.4833], ["C", 0.3333, 0.0, 0.4833], ["C", 0.1667, 0.1667, 0.4833], ["C", 0.3333, 0.5, 0.4833], ["C", 0.5, 0.8333, 0.4833], ["C", 0.5, 0.3333, 0.4833], ["C", 0.6667, 0.6667, 0.4833], ["C", 0.8333, 0.0, 0.4833], ["C", 0.6667, 0.1667, 0.4833], ["C", 0.8333, 0.5, 0.4833], ["C", 0.0, 0.8333, 0.4833], ["C", 0.0, 0.3333, 0.4833], ["Si", 0.1667, 0.6667, 0.4414], ["Si", 0.3333, 0.0, 0.4414], ["Si", 0.1667, 0.1667, 0.4414], ["Si", 0.3333, 0.5, 0.4414], ["Si", 0.5, 0.8333, 0.4414], ["Si", 0.5, 0.3333, 0.4414], ["Si", 0.6667, 0.6667, 0.4414], ["Si", 0.8333, 0.0, 0.4414], ["Si", 0.6667, 0.1667, 0.4414], ["Si", 0.8333, 0.5, 0.4414], ["Si", 0.0, 0.8333, 0.4414], ["Si", 0.0, 0.3333, 0.4414], ["C", 1.0, 0.5, 0.4275], ["C", 0.1667, 0.8333, 0.4275], ["C", 0.0, 0.0, 0.4275], ["C", 0.1667, 0.3333, 0.4275], ["C", 0.3333, 0.6667, 0.4275], ["C", 0.3333, 0.1667, 0.4275], ["C", 0.5, 0.5, 0.4275], ["C", 0.6667, 0.8333, 0.4275], ["C", 0.5, 1.0, 0.4275], ["C", 0.6667, 0.3333, 0.4275], ["C", 0.8333, 0.6667, 0.4275], ["C", 0.8333, 0.1667, 0.4275], ["Si", 1.0, 0.5, 0.3854], ["Si", 0.1667, 0.8333, 0.3854], ["Si", 0.0, 0.0, 0.3854], ["Si", 0.1667, 0.3333, 0.3854], ["Si", 0.3333, 0.6667, 0.3854], ["Si", 0.3333, 0.1667, 0.3854], ["Si", 0.5, 0.5, 0.3854], ["Si", 0.6667, 0.8333, 0.3854], ["Si", 0.5, 1.0, 0.3854], ["Si", 0.6667, 0.3333, 0.3854], ["Si", 0.8333, 0.6667, 0.3854], ["Si", 0.8333, 0.1667, 0.3854], ["C", 0.1667, 0.6667, 0.3714], ["C", 0.3333, 0.0, 0.3714], ["C", 0.1667, 0.1667, 0.3714], ["C", 0.3333, 0.5, 0.3714], ["C", 0.5, 0.8333, 0.3714], ["C", 0.5, 0.3333, 0.3714], ["C", 0.6667, 0.6667, 0.3714], ["C", 0.8333, 0.0, 0.3714], ["C", 0.6667, 0.1667, 0.3714], ["C", 0.8333, 0.5, 0.3714], ["C", 0.0, 0.8333, 0.3714], ["C", 0.0, 0.3333, 0.3714], ["H", 0.1667, 0.6667, 0.3476], ["H", 0.3333, 0.0, 0.3476], ["H", 0.1667, 0.1667, 0.3476], ["H", 0.3333, 0.5, 0.3476], ["H", 0.5, 0.8333, 0.3476], ["H", 0.5, 0.3333, 0.3476], ["H", 0.6667, 0.6667, 0.3476], ["H", 0.8333, 0.0, 0.3476], ["H", 0.6667, 0.1667, 0.3476], ["H", 0.8333, 0.5, 0.3476], ["H", 0.0, 0.8333, 0.3476], ["H", 0.0, 0.3333, 0.3476], ["Si", 0.0009, 0.5042, 0.9995], ["Si", 0.1652, 0.8326, 0.0014], ["Si", 0.9899, 0.9884, 0.9984], ["Si", 0.1657, 0.3303, 0.0003], ["Si", 0.3316, 0.6648, 0.9988], ["Si", 0.3305, 0.1647, 0.9999], ["Si", 0.4964, 0.4961, 0.9989], ["Si", 0.6684, 0.833, 0.9985], ["Si", 0.5045, 0.0046, 0.0001], ["Si", 0.6675, 0.3344, 0.0035], ["Si", 0.8401, 0.6634, 0.9998], ["Si", 0.8322, 0.169, 0.0019], ["C", 0.1687, 0.6669, 0.0146], ["C", 0.3358, 0.0011, 0.0129], ["C", 0.1607, 0.1598, 0.0131], ["C", 0.3326, 0.4994, 0.0137], ["C", 0.5008, 0.8338, 0.0119], ["C", 0.4981, 0.3321, 0.0142], ["C", 0.667, 0.6642, 0.0115], ["C", 0.8314, 0.0004, 0.0135], ["C", 0.6664, 0.1665, 0.0161], ["C", 0.8333, 0.4972, 0.0156], ["C", 0.9994, 0.8331, 0.0153], ["C", 0.0012, 0.3349, 0.0129], ["Si", 0.1669, 0.6662, 0.0559], ["Si", 0.3339, 0.0004, 0.0557], ["Si", 0.1648, 0.1643, 0.0555], ["Si", 0.3332, 0.5001, 0.0556], ["Si", 0.5, 0.8334, 0.0552], ["Si", 0.4994, 0.3334, 0.0561], ["Si", 0.6666, 0.6658, 0.0549], ["Si", 0.8332, 0.9999, 0.0557], ["Si", 0.6664, 0.1662, 0.0571], ["Si", 0.8338, 0.4999, 0.0566], ["Si", 0.9997, 0.8335, 0.0562], ["Si", 0.0006, 0.3341, 0.0557], ["C", 0.1667, 0.5, 0.0699], ["C", 0.3333, 0.8333, 0.0699], ["C", 0.1667, 1.0, 0.0699], ["C", 0.3333, 0.3333, 0.0699], ["C", 0.5, 0.6667, 0.0699], ["C", 0.5, 0.1667, 0.0699], ["C", 0.6667, 0.5, 0.0699], ["C", 0.8333, 0.8333, 0.0699], ["C", 0.6667, 1.0, 0.0699], ["C", 0.8333, 0.3333, 0.0699], ["C", 0.0, 0.6667, 0.0699], ["C", 0.0, 0.1667, 0.0699], ["Si", 0.1667, 0.5, 0.112], ["Si", 0.3333, 0.8333, 0.112], ["Si", 0.1667, 1.0, 0.112], ["Si", 0.3333, 0.3333, 0.112], ["Si", 0.5, 0.6667, 0.112], ["Si", 0.5, 0.1667, 0.112], ["Si", 0.6667, 0.5, 0.112], ["Si", 0.8333, 0.8333, 0.112], ["Si", 0.6667, 1.0, 0.112], ["Si", 0.8333, 0.3333, 0.112], ["Si", 0.0, 0.6667, 0.112], ["Si", 0.0, 0.1667, 0.112], ["C", 0.1667, 0.6667, 0.126], ["C", 0.3333, 0.0, 0.126], ["C", 0.1667, 0.1667, 0.126], ["C", 0.3333, 0.5, 0.126], ["C", 0.5, 0.8333, 0.126], ["C", 0.5, 0.3333, 0.126], ["C", 0.6667, 0.6667, 0.126], ["C", 0.8333, 0.0, 0.126], ["C", 0.6667, 0.1667, 0.126], ["C", 0.8333, 0.5, 0.126], ["C", 0.0, 0.8333, 0.126], ["C", 0.0, 0.3333, 0.126], ["Si", 0.1667, 0.6667, 0.168], ["Si", 0.3333, 0.0, 0.168], ["Si", 0.1667, 0.1667, 0.168], ["Si", 0.3333, 0.5, 0.168], ["Si", 0.5, 0.8333, 0.168], ["Si", 0.5, 0.3333, 0.168], ["Si", 0.6667, 0.6667, 0.168], ["Si", 0.8333, 0.0, 0.168], ["Si", 0.6667, 0.1667, 0.168], ["Si", 0.8333, 0.5, 0.168], ["Si", 0.0, 0.8333, 0.168], ["Si", 0.0, 0.3333, 0.168], ["C", 1.0, 0.5, 0.1818], ["C", 0.1667, 0.8333, 0.1818], ["C", 0.0, 0.0, 0.1818], ["C", 0.1667, 0.3333, 0.1818], ["C", 0.3333, 0.6667, 0.1818], ["C", 0.3333, 0.1667, 0.1818], ["C", 0.5, 0.5, 0.1818], ["C", 0.6667, 0.8333, 0.1818], ["C", 0.5, 1.0, 0.1818], ["C", 0.6667, 0.3333, 0.1818], ["C", 0.8333, 0.6667, 0.1818], ["C", 0.8333, 0.1667, 0.1818], ["Si", 1.0, 0.5, 0.2239], ["Si", 0.1667, 0.8333, 0.2239], ["Si", 0.0, 0.0, 0.2239], ["Si", 0.1667, 0.3333, 0.2239], ["Si", 0.3333, 0.6667, 0.2239], ["Si", 0.3333, 0.1667, 0.2239], ["Si", 0.5, 0.5, 0.2239], ["Si", 0.6667, 0.8333, 0.2239], ["Si", 0.5, 1.0, 0.2239], ["Si", 0.6667, 0.3333, 0.2239], ["Si", 0.8333, 0.6667, 0.2239], ["Si", 0.8333, 0.1667, 0.2239], ["C", 0.1667, 0.6667, 0.238], ["C", 0.3333, 0.0, 0.238], ["C", 0.1667, 0.1667, 0.238], ["C", 0.3333, 0.5, 0.238], ["C", 0.5, 0.8333, 0.238], ["C", 0.5, 0.3333, 0.238], ["C", 0.6667, 0.6667, 0.238], ["C", 0.8333, 0.0, 0.238], ["C", 0.6667, 0.1667, 0.238], ["C", 0.8333, 0.5, 0.238], ["C", 0.0, 0.8333, 0.238], ["C", 0.0, 0.3333, 0.238], ["H", 0.1667, 0.6667, 0.2618], ["H", 0.3333, 0.0, 0.2618], ["H", 0.1667, 0.1667, 0.2618], ["H", 0.3333, 0.5, 0.2618], ["H", 0.5, 0.8333, 0.2618], ["H", 0.5, 0.3333, 0.2618], ["H", 0.6667, 0.6667, 0.2618], ["H", 0.8333, 0.0, 0.2618], ["H", 0.6667, 0.1667, 0.2618], ["H", 0.8333, 0.5, 0.2618], ["H", 0.0, 0.8333, 0.2618], ["H", 0.0, 0.3333, 0.2618], ["O", 0.3282, 0.6613, 0.6433], ["O", 0.5117, 0.1774, 0.6867], ["O", 0.3439, 0.7396, 0.8602], ["P", 0.8514, 0.1241, 0.8211], ["O", 0.7958, 0.9812, 0.8032], ["O", 0.8745, 0.6574, 0.9658], ["O", 0.8065, 0.3432, 0.6871], ["O", 0.6815, 0.8422, 0.9622], ["P", 0.6783, 0.1888, 0.9527], ["O", 0.1984, 0.3565, 0.8041], ["Si", 0.3203, 0.3192, 0.9504], ["O", 0.987, 0.748, 0.9189], ["P", 0.781, 0.3498, 0.8946], ["O", 0.8116, 0.1847, 0.965], ["P", 0.1765, 0.173, 0.6582], ["O", 0.0077, 0.5265, 0.9639], ["P", 0.6391, 0.8913, 0.7875], ["O", 0.8356, 0.0176, 0.9206], ["O", 0.6891, 0.2148, 0.9196], ["Si", 0.3085, 0.0108, 0.7573], ["O", 0.49, 0.4908, 0.6471], ["O", 0.2461, 0.1701, 0.8342], ["O", 0.5448, 0.9997, 0.8761], ["O", 0.3726, 0.5647, 0.689], ["O", 0.1638, 0.8105, 0.6458], ["O", 0.4459, 0.7933, 0.9122], ["Si", 0.6043, 0.0528, 0.7406], ["O", 0.152, 0.8694, 0.7509], ["O", 0.5222, 0.5886, 0.8317], ["O", 0.2662, 0.5575, 0.7665], ["O", 0.2097, 0.3559, 0.8653], ["O", 0.2994, 0.3062, 0.9139], ["Si", 0.5172, 0.513, 0.6842], ["P", 0.9871, 0.7861, 0.8411], ["P", 0.0137, 0.8864, 0.7588], ["O", 0.9198, 0.3612, 0.8881], ["O", 0.8505, 0.4584, 0.7806], ["O", 0.1532, 0.8893, 0.838], ["P", 0.2993, 0.4243, 0.8935], ["O", 0.1608, 0.6808, 0.9239], ["O", 0.8479, 0.2014, 0.6466], ["O", 0.6888, 0.211, 0.7564], ["O", 0.3304, 0.0555, 0.7916], ["O", 0.4661, 0.464, 0.9625], ["Si", 0.4865, 0.0083, 0.6826], ["Si", 0.2792, 0.2522, 0.7224], ["O", 0.8813, 0.2433, 0.7978], ["P", 0.9268, 0.3375, 0.669], ["O", 0.9612, 0.6673, 0.8143], ["Si", 0.5951, 0.1361, 0.8487], ["O", 0.1752, 0.1714, 0.6917], ["O", 0.4555, 0.5248, 0.8858], ["P", 0.3474, 0.6808, 0.6774], ["P", 0.2743, 0.429, 0.7735], ["O", 0.6411, 0.6861, 0.6898], ["O", 0.6606, 0.3328, 0.6424], ["P", 0.4733, 0.8346, 0.8776], ["O", 0.1993, 0.6672, 0.6873], ["P", 0.1633, 0.7967, 0.6811], ["O", 0.0259, 0.7611, 0.6941], ["O", 0.328, 0.1808, 0.9633], ["O", 0.1757, 0.3065, 0.6443], ["O", 0.4357, 0.4594, 0.7791], ["Si", 0.5857, 0.6474, 0.8648], ["Si", 0.8454, 0.6653, 0.8984], ["O", 0.6034, 0.8043, 0.8706], ["O", 0.1807, 0.3231, 0.9639], ["O", 0.3136, 0.1747, 0.6453], ["O", 0.4641, 0.8311, 0.6851], ["O", 0.7801, 0.483, 0.908], ["O", 0.0382, 0.9498, 0.7889], ["O", 0.4139, 0.3884, 0.7084], ["O", 0.8945, 0.7003, 0.7619], ["O", 0.3397, 0.6617, 0.9626], ["P", 0.753, 0.7957, 0.6678], ["O", 0.8898, 0.8451, 0.8384], ["O", 0.2456, 0.5055, 0.9121], ["O", 0.9611, 0.9376, 0.7345], ["O", 0.6507, 0.8151, 0.6442], ["O", 0.6263, 0.0527, 0.7058], ["O", 0.963, 0.6916, 0.8682], ["O", 0.3202, 0.1434, 0.7375], ["O", 0.0487, 0.036, 0.6445], ["O", 0.0362, 0.337, 0.688], ["O", 0.6279, 0.7421, 0.7821], ["O", 0.7702, 0.7543, 0.9212], ["O", 0.5404, 0.0457, 0.9626], ["O", 0.1585, 0.828, 0.966], ["Si", 0.2844, 0.0442, 0.8258], ["Si", 0.168, 0.2613, 0.8339], ["O", 0.8557, 0.9328, 0.6807], ["O", 0.669, 0.3171, 0.9664], ["O", 0.6615, 0.2835, 0.8705], ["O", 0.4246, 0.0845, 0.8447], ["O", 0.7456, 0.1116, 0.8443], ["Si", 0.7542, 0.2835, 0.7881], ["P", 0.814, 0.8951, 0.9388], ["P", 0.8549, 0.6007, 0.7885], ["O", 0.7139, 0.624, 0.8738], ["O", 0.3043, 0.9369, 0.6897], ["O", 0.9875, 0.4727, 0.6462], ["O", 0.993, 0.1585, 0.8358], ["O", 0.5098, 0.0109, 0.6459], ["O", 0.5284, 0.8988, 0.8052], ["Si", 0.2978, 0.6679, 0.9281], ["O", 0.6439, 0.234, 0.815], ["O", 0.2111, 0.3048, 0.7496], ["O", 0.6454, 0.4665, 0.6883], ["O", 0.8162, 0.7128, 0.647], ["Si", 0.5669, 0.5869, 0.7982], ["Si", 0.0357, 0.6853, 0.9466], ["Si", 0.6499, 0.3279, 0.678], ["O", 0.9502, 0.9508, 0.9624], ["O", 0.4335, 0.9776, 0.7472], ["O", 0.6661, 0.9542, 0.7558], ["O", 0.6978, 0.5504, 0.7982]]}, "definitions": "The barrier for holes is the channel's valence edge less the insulator's, and that for electrons is the insulator's conduction edge less the channel's. By our own rule, the glass's valence edge passes over one filled level for every 20 anions, which in oxides usually puts it 0.2 to 0.7 eV under the highest, and with nitrogen can put it further. Its conduction edge passes over up to as many empty levels that are spread over fewer than ten atoms.", "run_times": ["r²SCAN and HSE06 on the channel's crystal (8 atoms): 8 s on 16 vCPUs (Intel Xeon).", "melt, quench and vibrations of the glass with PET-MAD, 6 runs (117 atoms): 1,514 to 3,008 s each on 4 vCPUs (AMD EPYC, Intel Xeon).", "r²SCAN relaxation of the glass in the DFT code, 6 runs (117 atoms): 183 to 1,057 s each on 16 vCPUs (AMD EPYC).", "levels of the glass in the DFT code, once with HSE06 and twice with dielectric-dependent PBE0, 6 runs (117 atoms): 254 to 480 s each on 16 vCPUs (AMD EPYC).", "melt and quench of the insulator on the channel with PET-MAD, 10 runs (284 atoms): 768 to 2,045 s each on 16 vCPUs (AMD EPYC, Intel Xeon).", "r²SCAN relaxation of the stack in the DFT code, 10 runs (380 atoms): 212 to 652 s each on 16 vCPUs (AMD EPYC, Intel Xeon)."]}